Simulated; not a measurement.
{"formula": "K2MoO3(C2O4)·H2O", "space_group": "P2_1/c", "property": "relaxed structure and formation energy", "method": {"name": "r²SCAN+U+rVV10 (U = 2.7 eV on Mo)", "program": "dft", "known_error": "On molecular and organic crystals with hydrogen in our tests, none with a Hubbard U, it put 14 formation energies 0.1 eV per atom below their measured enthalpies, and made volumes 5% too small, on average. Its competing phases and elements may have used any of our builds. Put on one zero, their energies agreed within 0.13 meV per atom in nine of ten, but about one magnetic run in fifty ended in another state."}, "notes": ["The hull is built from a list of measured and predicted phases of these elements, in the same method. Most of those were relaxed by a learned potential and then loosely by DFT, which in a few left the potential's cell as it was.", "The energies of the metals with a U, and of O₂, F₂ and Cl₂, each have a shift that is fitted to measured formation enthalpies.", "A label such as K1 counts that element's sites, in the structure's order.", "The formation energy is relative to bcc K, Mo's fitted energy, H₂ molecules, graphite and O₂'s fitted energy.", "Our list of phases has no other structure of this formula, so none was compared.", "In our tests on oxides, the gap in r²SCAN with a U missed measured ones by 0.5 eV on average, and was about as often too wide as too narrow."], "structure": {"cell": {"a": 8.623, "b": 12.614, "c": 7.374, "beta": 93.75}, "sites": [["K", "4e", 0.0932, 0.1106, 0.1964], ["K", "4e", 0.3658, 0.0143, 0.7237], ["Mo", "4e", 0.4361, 0.2336, 0.4321], ["H", "4e", 0.0018, 0.6215, 0.9216], ["H", "4e", 0.0758, 0.119, 0.7703], ["C", "4e", 0.2112, 0.7456, 0.5634], ["C", "4e", 0.271, 0.6321, 0.526], ["O", "4e", 0.0515, 0.0739, 0.6658], ["O", "4e", 0.0693, 0.7381, 0.0603], ["O", "4e", 0.1774, 0.5595, 0.4937], ["O", "4e", 0.2648, 0.1946, 0.9214], ["O", "4e", 0.317, 0.6853, 0.092], ["O", "4e", 0.3846, 0.1053, 0.3675], ["O", "4e", 0.4185, 0.6236, 0.5257], ["O", "4e", 0.4746, 0.2165, 0.675]], "relaxed_in": "r²SCAN+U+rVV10 (U = 2.7 eV on Mo)", "before_relaxation": {"source": "a calculated one from the Materials Project", "space_group": "P2_1/c", "cell": {"a": 8.844, "b": 12.95, "c": 7.661, "beta": 93.97}, "sites": [["K", "4e", 0.1048, 0.1115, 0.1864], ["K", "4e", 0.3609, 0.0145, 0.7251], ["Mo", "4e", 0.4447, 0.235, 0.439], ["H", "4e", 0.005, 0.6147, 0.9344], ["H", "4e", 0.046, 0.1201, 0.7616], ["C", "4e", 0.2079, 0.7478, 0.572], ["C", "4e", 0.2626, 0.6362, 0.5327], ["O", "4e", 0.0412, 0.0726, 0.6621], ["O", "4e", 0.0693, 0.7347, 0.081], ["O", "4e", 0.1683, 0.5659, 0.5014], ["O", "4e", 0.2769, 0.1912, 0.9232], ["O", "4e", 0.314, 0.6846, 0.0886], ["O", "4e", 0.3882, 0.1079, 0.3789], ["O", "4e", 0.4074, 0.6257, 0.5298], ["O", "4e", 0.4771, 0.2207, 0.6773]]}}, "values": {"formation_energy_eV_per_atom": -1.673, "energy_above_hull_meV_per_atom": 92, "band_gap_eV": 3.38, "gap_is_direct": false, "least_direct_gap_eV": 3.4, "density_g_per_cm3": 2.72, "volume_Å3_per_atom": 13.34, "magnetic_order": "none", "dimensions_of_bonding": 3, "is_polar": false, "nearest_neighbours_Å": {"H–O": 0.97, "C–O": 1.23, "Mo–O": 1.73, "K–O": 2.72}, "neighbours": {"K1": "8 O at 2.72 to 3.27 Å [1 more O at 3.53 Å]", "K2": "9 O at 2.72 to 2.89 Å", "Mo": "6 O (3 at 1.73 to 1.81 and 3 at 2.05 to 2.23 Å) [MoO₆ octahedron, uneven bonds, angles 72 to 106°]", "H1": "1 O at 0.97 Å, facing 1 O at 1.86 Å (O–H···O 165°)", "H2": "1 O at 0.97 Å, facing 1 O at 2.14 Å (O–H···O 143°)", "C1 and C2": "2 O at 1.23 to 1.28 Å (125 to 126° apart) and 1 C at 1.55 Å", "O1": "2 H at 0.97 Å (103° apart) and 2 K at 2.82 and 2.86 Å (K–O–K 100°)", "O2": "1 C at 1.24 Å and 2 K at 2.85 and 2.97 Å", "O3": "1 C at 1.23 Å and 3 K (1 at 2.72, 1 at 2.74 and 1 at 2.81 Å)", "O4": "1 Mo at 1.73 Å and 3 K (1 at 2.80, 1 at 2.87 and 1 at 3.27 Å)", "O5": "1 C at 1.27 Å, 1 Mo at 2.23 Å (C–O–Mo 119°) and 1 K at 2.72 Å", "O6": "1 Mo at 1.74 Å and 3 K (1 at 2.74, 1 at 2.75 and 1 at 2.88 Å)", "O7": "1 C at 1.28 Å, 1 Mo at 2.20 Å (C–O–Mo 119°) and 2 K at 2.84 and 2.89 Å", "O8": "2 Mo at 1.81 and 2.05 Å (148° apart) and 1 K at 2.75 Å"}, "shortest_distances_of_other_pairs_Å": {"K–C": 3.05, "K–Mo": 3.57, "Mo–Mo": 3.71}, "lowest_mixture_of_other_formulas": [{"formula": "KHCO3", "space_group": "P-1", "share_of_atoms": 0.8, "formation_energy_eV_per_atom": -1.69, "structure_is_from": "the Materials Project"}, {"formula": "MoO2", "space_group": "P4_2/mnm", "share_of_atoms": 0.2, "formation_energy_eV_per_atom": -2.067, "structure_is_from": "the Materials Project"}], "energy_above_that_mixture_meV_per_atom": 92}, "notes_on_the_results": {"notes": ["DFT reaches this structure both by itself and after a learned potential has taken the relaxation's first steps. No distortion of lower symmetry was looked for, except any that an order of spins or orbitals brings, so the crystal may be unstable against one.", "Through its 6 O, Mo shares corners with 2 Mo (Mo–O–Mo 148°). That count leaves out K and C.", "The relaxed crystal is itself among the listed phases, one from the Materials Project, and the Materials Project or the COD lists a sample in its space group.", "No moments survive from a start with parallel spins.", "Occupations of the d shells' natural orbitals, out of 1 for each spin, with U = 2.7 eV on Mo: Mo, 0.41 × 2, 0.39, 0.38, 0.36 in both spins.", "The band gap is indirect, from the zone-boundary point k = (0.5, 0, 0) to a point near k = (0.13, 0, 0.42). The least direct gap lies at a point near k = (0.35, 0, 0.42). Here k is in the reciprocal axes of the conventional cell."]}, "run_times": {"relaxation_and_ground_state": ["The learned potential PET-MAD, first guess at the structure, which DFT may not use (60 atoms): 32 s on 4 vCPUs (AMD EPYC).", "r²SCAN+U+rVV10 single point, 3 runs (60 atoms): from 12 s (12 k-points, spin-polarised) to 22 s (48 k-points) on 16 vCPUs (AMD EPYC), summing to 49 s.", "r²SCAN+U+rVV10 relaxation, 2 runs (60 atoms, 10 steps): 31 s (8 k-points) and 42 s (12 k-points) on 16 vCPUs (AMD EPYC).", "r²SCAN+U+rVV10 single point with band energies, 3 runs (60 atoms, 48 k-points): from 30 s (bands at 58 k-points) to 42 s (bands at 51 k-points) on 16 vCPUs (AMD EPYC), summing to 1.8 min.", "Together these used 63 vCPU-minutes."]}}